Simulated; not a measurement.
{"series": "Competing phases: rutile TiO₂ with 4 Sc for Ti in 8 formula units, made neutral, in the lowest arrangement found, stress-free", "what_changes": "what makes it neutral", "about": "These values are gathered from the members' own records, and the series may have further members that aren't given here. A pair of members is compared in the methods that have both. The methods disagree on it if two put it in opposite orders, each by more than any stated margin, and it's otherwise too close to tell if one is within that margin. Signs are counted likewise. A percentage is null where the mean size is within the margin. Agreement between methods doesn't show that they're right.", "quantities": [{"quantity": "the anatase phase's energy over the rutile one's, in meV per formula unit", "methods_and_checks": ["DFT in VASP at 0 K, in small ordered cells, from structures that the learned potential PET-MAD proposed. Each functional has its own relaxations, but for HSE06, which is on the r²SCAN+rVV10 structures. Of the checks against measurements that bear on such cells, r²SCAN+rVV10 passed none and missed 1, as the members' records say. A doped cell is one arrangement in one shape of cell, either of which can decide the sign of a change. Every method here puts undoped anatase, brookite and α-PbO₂-type TiO₂ below rutile, though all three are measured to lie above it."], "members": [{"member": "2 O vacancies", "note": "As the cell repeats, its added Sc atoms form an endless network of sites under 4.7 Å apart. From some starts the learned potential relaxed the rutile cell into another structure, which it put about 304 meV per formula unit lower, so that cell is probably only metastable. The anatase cell is partly rebuilt, since its framework has 4 bonds that the ideal phase lacks.", "PBEsol": -307.7}, {"member": "4 Sb for Ti", "note": "As the cell repeats, its added Sb and Sc atoms form an endless network of sites under 4.7 Å apart.", "r²SCAN+rVV10": 183.9, "PBEsol": 107.0, "LDA": 146.9, "HSE06": 89.9}, {"member": "4 Ta for Ti", "note": "As the cell repeats, its added Sc and Ta atoms form an endless network of sites under 4.7 Å apart.", "r²SCAN+rVV10": 43.3, "PBEsol": -26.6, "LDA": 5.9, "HSE06": -57.6}], "agreement": {"margin": 1.5, "all methods": {"on_each_member's_sign": {"agree": 1, "disagree": 1}, "on_each_pair's_order": {"agree": 1, "disagree": 0}}, "r²SCAN+rVV10 against PBEsol": {"on_each_member's_sign": {"agree": 1, "disagree": 1}, "on_each_pair's_order": {"agree": 1, "disagree": 0}, "mean_difference": 73.4, "mean_absolute_difference_as_percent_of_the_mean_size": 109.9, "mean_absolute_difference_in_changes_between_members_as_percent_of_their_mean_size": 5.2}, "LDA against PBEsol": {"on_each_member's_sign": {"agree": 1, "disagree": 1}, "on_each_pair's_order": {"agree": 1, "disagree": 0}, "mean_difference": 36.2, "mean_absolute_difference_as_percent_of_the_mean_size": 54.2, "mean_absolute_difference_in_changes_between_members_as_percent_of_their_mean_size": 5.5}, "HSE06 against PBEsol": {"on_each_member's_sign": {"agree": 2, "disagree": 0}, "on_each_pair's_order": {"agree": 1, "disagree": 0}, "mean_difference": -24.0, "mean_absolute_difference_as_percent_of_the_mean_size": 36.0, "mean_absolute_difference_in_changes_between_members_as_percent_of_their_mean_size": 10.4}}}, {"quantity": "the α-PbO₂-type phase's energy over the rutile one's, in meV per formula unit", "methods_and_checks": ["DFT in VASP at 0 K, in small ordered cells, from structures that the learned potential PET-MAD proposed. Each functional has its own relaxations, but for HSE06, which is on the r²SCAN+rVV10 structures. Of the checks against measurements that bear on such cells, r²SCAN+rVV10 passed none and missed 1, as the members' records say. A doped cell is one arrangement in one shape of cell, either of which can decide the sign of a change. Every method here puts undoped anatase, brookite and α-PbO₂-type TiO₂ below rutile, though all three are measured to lie above it."], "members": [{"member": "2 O vacancies", "note": "As the cell repeats, its added Sc atoms form an endless network of sites under 4.7 Å apart. From some starts the learned potential relaxed the rutile cell into another structure, which it put about 304 meV per formula unit lower, so that cell is probably only metastable. From some starts the learned potential relaxed the α-PbO₂-type cell into another structure, which it put about 140 meV per formula unit lower, so that cell is probably only metastable.", "PBEsol": -185.8}, {"member": "4 Sb for Ti", "note": "As the cell repeats, its added Sb and Sc atoms form an endless network of sites under 4.7 Å apart.", "r²SCAN+rVV10": -18.0, "PBEsol": -9.8, "LDA": -15.4, "HSE06": -7.8}, {"member": "4 Ta for Ti", "note": "As the cell repeats, its added Sc and Ta atoms form an endless network of sites under 4.7 Å apart.", "r²SCAN+rVV10": -59.9, "PBEsol": -49.2, "LDA": -54.1, "HSE06": -51.1}], "agreement": {"margin": 1.5, "all methods": {"on_each_member's_sign": {"agree": 2, "disagree": 0}, "on_each_pair's_order": {"agree": 1, "disagree": 0}}, "r²SCAN+rVV10 against PBEsol": {"on_each_member's_sign": {"agree": 2, "disagree": 0}, "on_each_pair's_order": {"agree": 1, "disagree": 0}, "mean_difference": -9.45, "mean_absolute_difference_as_percent_of_the_mean_size": 32.0, "mean_absolute_difference_in_changes_between_members_as_percent_of_their_mean_size": 6.3}, "LDA against PBEsol": {"on_each_member's_sign": {"agree": 2, "disagree": 0}, "on_each_pair's_order": {"agree": 1, "disagree": 0}, "mean_difference": -5.25, "mean_absolute_difference_as_percent_of_the_mean_size": 17.8, "mean_absolute_difference_in_changes_between_members_as_percent_of_their_mean_size": 1.8}, "HSE06 against PBEsol": {"on_each_member's_sign": {"agree": 2, "disagree": 0}, "on_each_pair's_order": {"agree": 1, "disagree": 0}, "mean_difference": 0.05, "mean_absolute_difference_as_percent_of_the_mean_size": 6.6, "mean_absolute_difference_in_changes_between_members_as_percent_of_their_mean_size": 9.9}}}]}